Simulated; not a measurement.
{"formula": "Cu4O(AsO4)2", "space_group": "Pnma", "property": "magnetic ordering temperature, exchange couplings and magnons", "method": {"name": "r²SCAN+U (U = 3 eV on Cu) fit to collinear orders' energies, with a classical Monte Carlo", "program": "The DFT code and UppASD 6.0.2", "known_error": "Our tests had too few crystals with such spins to give its error."}, "notes": ["These values belong to the calculated collinear order, which may well not be the real one, and another order would have others.", "The couplings are from the energies of collinear orders, with the relaxed crystal held. 21 runs were made, in cells of up to 120 atoms. The k-meshes have 12 to 18 points. The order's distortion, which is averaged out of the structure, is left out of these runs too. It lowers the calculated order, so the model can understate that order's stability and its ordering temperature.", "Without a U, this fit gave KCuF₃ five times its measured temperature, so with spins on Cu its temperatures may be far too high.", "The model leaves out anisotropy, which can hold a collinear order against a small gain.", "The Curie–Weiss temperature is much rougher than an ordering temperature, and can have the wrong sign where couplings compete.", "A coupling's neighbours are the number of such pairs that an atom of its first site has, on average.", "With the same couplings, quantum spins S would have mean-field and Curie–Weiss temperatures (S + 1)/S times as large as these classical ones.", "With a U the couplings and magnons may still be too strong. Classical spins order too low, which can hide that in the temperature.", "An element's sites are numbered as they come in the structure.", "The remaining notes are on the crystal's structure and ground state.", "In our tests on ten oxides and oxychlorides of divalent Cu, the gap in r²SCAN with a U missed measured ones by 0.4 eV on average, and was from 1.0 too narrow to 0.4 too wide.", "r²SCAN+U can choose the wrong magnetic order, or give one to a crystal that really has none."], "caution": "Some of these results are doubtful; see the notes after them.", "structure": {"cell": {"a": 8.265, "b": 6.382, "c": 13.923}, "sites": [["Cu", "4c", 0.0814, 0.25, 0.0847], ["Cu", "4c", 0.3646, 0.25, 0.9461], ["Cu", "8d", 0.1445, 0.0064, 0.6543], ["As", "4c", 0.1594, 0.25, 0.414], ["As", "4c", 0.4999, 0.25, 0.6572], ["O", "4c", 0.0979, 0.25, 0.5314], ["O", "4c", 0.1116, 0.25, 0.7395], ["O", "4c", 0.1305, 0.25, 0.9361], ["O", "4c", 0.3124, 0.25, 0.0872], ["O", "4c", 0.3571, 0.25, 0.4014], ["O", "8d", 0.0888, 0.0265, 0.3614], ["O", "8d", 0.1181, 0.5348, 0.1506]], "relaxed_in": "r²SCAN+U (U = 3 eV on Cu)", "starting_structure": "a measured one from the Crystallography Open Database"}, "values": {"neel_temperature_K": null, "mean_field_temperature_K": null, "curie_weiss_temperature_K": -60, "model_keeps_the_order": false, "magnon_bandwidth_meV": null, "mean_spins_with_what_they_induce_μB": {"Cu1": 1.0, "Cu2": 1.0, "Cu3": 1.0}, "chief_couplings": [{"pair": "Cu1–Cu3", "distance_Å": 2.96, "neighbours": 2, "spins": "half opposed", "J_meV": -4.8}, {"pair": "Cu1–Cu3", "distance_Å": 5.35, "neighbours": 2, "spins": "half opposed", "J_meV": 1.2}, {"pair": "Cu1–Cu2", "distance_Å": 3.03, "neighbours": 1, "spins": "opposed", "J_meV": -2.1}, {"pair": "Cu2–Cu3", "distance_Å": 3.12, "neighbours": 2, "spins": "opposed", "J_meV": -1.2}, {"pair": "Cu2–Cu3", "distance_Å": 3.33, "neighbours": 2, "spins": "half opposed", "J_meV": -2.8}, {"pair": "Cu2–Cu3", "distance_Å": 5.53, "neighbours": 2, "spins": "parallel", "J_meV": 0.5}, {"pair": "Cu3–Cu3", "distance_Å": 3.27, "neighbours": 1, "spins": "opposed", "J_meV": -12.1}, {"pair": "Cu3–Cu3", "distance_Å": 4.92, "neighbours": 1, "spins": "half opposed", "J_meV": -1.5}, {"pair": "Cu3–Cu3", "distance_Å": 4.92, "neighbours": 2, "spins": "opposed", "J_meV": -1.2}, {"pair": "Cu2–Cu2", "distance_Å": 4.18, "neighbours": 2, "spins": "half opposed", "J_meV": -2.0}, {"pair": "Cu1–Cu1", "distance_Å": 4.19, "neighbours": 2, "spins": "half opposed", "J_meV": 2.9}]}, "ground_state": {"method": "r²SCAN+U", "program": "dft", "energy_above_hull_meV_per_atom": 8, "magnetic_order": "antiferromagnetic"}, "notes_on_the_results": {"notes": ["They are fitted to E = −Σ J e·e over pairs of unit vectors, so a positive J favours parallel spins. There are 16 couplings, out to 5.5 Å, which take in those of longer bonds. Of the couplings, 5 are too small to tell from none, and taken as none. The fit misses the energies by 0.23 meV per spin, where those energies span 13 meV per spin. So large a misfit could hide weak couplings that matter, so the results are rough.", "All of one atom's couplings add up to: Cu1 +2.07, Cu2 +5.46, Cu3 +16.3 meV. In such a sum each counts as positive where it favours this order. In the model, parallel spins lie 13 meV per spin above this order, with the structure held.", "Cooled in UppASD, the model ends in a spiral or canted state, 1.1 meV per spin below this order. That gain is 18.5% of the cooled state's energy. In that state the Cu1–Cu3 pairs at 2.96 Å that are parallel in this order have a mean cosine of −0.12, and the Cu1–Cu3 pairs at 2.96 Å that are opposed in this order have a mean cosine of −0.12.", "In a classical Monte Carlo (UppASD) the cooled state orders at 19 K, against 63 K in mean field. Since that state isn't the collinear order that was calculated, neither of its temperatures is given as a value.", "The remaining notes are on the crystal's structure and ground state.", "In its magnetic order, a distortion shifts atoms by up to 0.02 Å, which is averaged out in the structure that is given."]}, "run_times": {"this_property": ["r²SCAN+U single point, 21 runs (spin-polarised): from 30 s to 3.2 min (both of those: 60 atoms, 18 k-points) on 16 vCPUs, summing to 30 min.", "UppASD, classical Heisenberg Monte Carlo temperature scan with the model's ground state (32 spins and 136 couplings per cell, supercells of some thousands of spins): 65 s on 16 vCPUs (Intel Xeon).", "Together these used 8.2 vCPU-hours."]}}